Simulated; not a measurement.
{"material": "amorphous SiO₂/largely crystalline HfO₂ with an oxide layer of 75% P and 25% Y", "family": "dipole layers between amorphous silica and largely crystalline hafnia", "design": {"dopant": "P", "codopant": "Y", "share": 25}, "added_cations_1e14_per_cm2": {"P": 5.44, "Y": 1.81}, "method": "Learned potentials made this structure. NEP89 quenched the two films, and PET-MAD relaxed them, and then, with every mass set to 25 u, melted the middle of the stack at 5000 K, held it at 3200 K for 4.5 ps, cooled it to 1400 K in 9 ps and then to 100 K, and relaxed it. r²SCAN at 500 eV (PAW, Γ point, dipole correction) then relaxed it for up to 12 steps, towards 0.12 eV/Å. Atoms tagged 0 stayed where the potentials put them, and those tagged 2 moved as one body. The undoped stacks' and crystalline oxides' values were calculated beforehand in the DFT code, with the same PAW files. A threshold shift is the vacuum step of a blank, which is the same stack with a layer of HfO₂, less this stack's. Each film's order is measured by the strongest Bragg peak of its outermost 12 cations, which is 1 in a perfect crystal. With only that many atoms, even a glass has a sizeable peak by chance. They are mostly atoms that are held during the melt, so either film can be less ordered nearer the layer. A cell counts only if a chain of bonds to oxygen joins the silica to the hafnia. By our own rule, a bond is within 1.25 times the sum of two covalent radii, or 3.1 Å for Ag, Cd, Hg, Tl, Pb, Bi and Po. This test wasn't applied to the blank's cells, or to those of the check against measurements. In trials with P alone, no chain of bonds joined the silica to the hafnia in 3 of 16 cells. The shift of such a cell is that of two separate faces with the oxide between them, and not of a bonded gate stack.", "check_against_measurements": "This method missed its check: for six elements, differences between mean shifts were 0.32 V off, where 0.25 was allowed and predicting no change gives 0.44. That supports a large change's direction, and not its size. The other quantities are unchecked. No measured shift was compared for P. Measured with Y alone, in other stacks: −0.14 V for 0.1 nm of its oxide, and −0.22 V for 0.7 nm (Zheng et al., IEEE Transactions on Electron Devices, 2022).", "limits": "There is no silicon channel, gate metal or fixed charge, and the layer was put at the interface by hand. The potentials have no explicit long-range electrostatics. PET-MAD's energies favour large dipoles more than r²SCAN's do, so it probably exaggerates differences between layers. The slab's free faces can set its gap. The melt's height is fixed by an assumed volume for each oxide, which the added thickness mostly repeats.", "zero_of_the_shifts": "The blank only adds HfO₂ to HfO₂, which should shift nothing, yet its vacuum step lies 0.26 ± 0.05 V from that of the stack with no layer, for an unknown cause. So the zero of these shifts is unsure by about that much, and those from the blank were mostly more negative than the measured ones.", "threshold_shift_of_all_cells_V": {"mean": -0.42, "standard_error": 0.111, "cells": 114, "mean_from_the_stack_with_no_layer": -0.139}, "r2SCAN": {"vacuum_step_hafnia_less_silica_eV": 0.496, "slab_gap_eV": 3.432, "highest_filled_state_shares": {"O": 0.94, "Si": 0.0, "Hf": 0.05, "Y": 0.0, "P": 0.0}, "lowest_empty_state_shares": {"O": 0.7, "Si": 0.27, "Hf": 0.01, "Y": 0.0, "P": 0.01}, "threshold_shift_V": -2.171, "largest_force_left_eV_per_angstrom": 0.1, "dopants": {"P": {"effective_coordination_number": 3.92, "oxygen_bond_angstrom": 1.537, "share_of_its_oxygens_on_Si": 0.22, "share_of_its_oxygens_on_Hf": 0.48}, "Y": {"effective_coordination_number": 4.15, "oxygen_bond_angstrom": 2.182, "share_of_its_oxygens_on_Si": 0.22, "share_of_its_oxygens_on_Hf": 0.33}}, "strongest_Bragg_peak_of_the_outermost": {"Hf": 0.91, "Si": 0.56}, "fewest_bonds_to_cut_to_part_the_films": 6, "Si_O_Si_bridges": 43, "oxygens_on_one_Si": 10, "O_O_bonds": 0}, "structure_from_the_learned_potentials": {"cell_angstrom": [10.5, 10.5, 30.0], "elements": "O O O Si O O O Si Si Si O O O O Si O O O O O O O O O O Si Si O O O Si Si O Si O O Si O O O Si Si Si O Si O O Si O O O O O O O O Si O Si O O Si Si O Si O Si Si O Si O O O Hf O O Hf O O Hf O O O Hf O O Hf Hf Hf O O Hf Hf O O O Hf Hf O O O O O O O Hf O Hf Hf Hf O O O O O O O Hf O O Hf O O Hf O Hf O O O Hf Hf O Hf O O O O O O O O Hf Hf O O O O Y P P O O O O P P O P O O O O P O O O Y O O O", "tags": "10011101101011011000001010011010111000100000101001110010001011000011011122122111111212222111221121222212211112121222111122112111111121211222212111111111111111111111111111", "positions_angstrom": [[5.29, 4.25, 12.83], [8.244, 7.063, 5.065], [1.873, 1.411, 6.884], [4.933, 5.811, 13.152], [1.896, 8.047, 15.107], [2.227, 6.111, 10.05], [1.326, 9.439, 7.153], [6.865, 6.698, 10.297], [9.995, 2.737, 9.526], [7.905, 9.722, 8.36], [7.531, 3.147, 12.094], [9.821, 8.393, 6.343], [8.215, 0.734, 12.842], [3.447, 3.816, 10.329], [4.308, 3.884, 6.273], [2.566, 1.442, 11.328], [5.794, 3.122, 10.125], [9.495, 9.501, 8.69], [7.973, 9.884, 5.149], [5.726, 4.216, 5.55], [7.394, 2.097, 5.417], [3.8, 10.243, 7.378], [9.951, 2.806, 13.154], [7.485, 3.846, 7.466], [7.558, 6.197, 8.983], [7.238, 3.66, 5.854], [0.405, 1.994, 6.633], [0.991, 3.064, 9.996], [7.882, 7.446, 11.439], [1.698, 5.361, 7.62], [5.793, 9.329, 10.517], [2.68, 9.256, 8.001], [6.386, 5.405, 11.052], [2.899, 10.368, 10.915], [9.296, 1.836, 10.68], [7.784, 0.582, 7.479], [1.443, 4.853, 6.089], [3.001, 4.612, 5.579], [3.886, 6.35, 11.983], [8.394, 4.509, 5.075], [8.338, 4.94, 8.324], [3.43, 1.327, 7.274], [1.965, 6.646, 8.559], [0.536, 7.417, 8.616], [7.893, 10.404, 14.194], [4.382, 4.26, 7.877], [9.174, 4.15, 9.441], [0.031, 8.687, 7.746], [7.431, 8.528, 7.322], [2.295, 9.827, 9.497], [4.519, 10.257, 10.609], [6.246, 9.168, 12.096], [0.649, 3.451, 5.996], [0.347, 5.81, 5.286], [7.012, 9.937, 9.675], [4.195, 2.248, 6.186], [9.213, 5.822, 5.601], [9.158, 5.789, 7.228], [6.245, 3.867, 11.52], [9.852, 1.128, 5.753], [1.47, 6.684, 12.564], [2.218, 3.0, 11.006], [8.248, 0.815, 5.926], [3.086, 7.684, 7.94], [8.273, 8.459, 5.906], [10.147, 2.132, 8.029], [2.334, 5.741, 11.612], [4.451, 3.299, 9.198], [3.798, 1.894, 8.746], [8.827, 2.146, 12.244], [2.44, 9.379, 12.082], [5.678, 7.771, 10.028], [9.128, 0.87, 22.659], [5.204, 9.707, 23.36], [4.755, 0.581, 19.439], [3.931, 2.564, 24.558], [5.404, 6.027, 23.048], [5.516, 9.152, 21.333], [9.476, 7.71, 22.146], [8.604, 2.848, 20.594], [9.901, 0.109, 18.191], [0.28, 5.061, 18.52], [2.203, 2.499, 15.66], [2.824, 7.59, 24.304], [9.59, 3.014, 16.353], [1.036, 4.24, 22.865], [5.298, 2.494, 23.017], [7.758, 0.827, 24.196], [0.366, 6.236, 22.847], [7.293, 3.028, 17.683], [2.128, 5.851, 20.156], [6.62, 9.966, 19.724], [2.584, 4.243, 24.167], [3.385, 9.545, 24.753], [8.874, 3.657, 22.413], [7.215, 6.676, 21.97], [10.466, 2.438, 23.124], [0.856, 1.614, 19.449], [6.003, 7.976, 23.849], [6.852, 5.815, 24.545], [3.79, 4.147, 22.522], [6.318, 4.213, 22.64], [10.281, 5.461, 20.972], [8.718, 9.348, 24.158], [1.13, 8.185, 23.395], [8.433, 6.77, 20.373], [8.145, 4.602, 19.818], [5.683, 2.307, 18.777], [3.721, 4.183, 20.353], [7.979, 7.449, 23.719], [4.117, 1.621, 17.201], [9.127, 2.497, 24.677], [4.642, 4.119, 18.494], [1.453, 2.573, 24.73], [1.554, 5.999, 24.608], [1.108, 0.581, 23.189], [8.053, 8.647, 19.936], [4.212, 7.863, 20.488], [4.78, 6.003, 20.79], [0.063, 7.313, 19.65], [10.215, 9.677, 22.596], [3.858, 7.617, 22.646], [2.292, 2.895, 19.709], [3.811, 9.988, 18.162], [6.142, 10.384, 24.935], [2.803, 7.919, 13.41], [6.87, 0.444, 17.868], [0.026, 2.273, 21.104], [2.69, 8.658, 19.411], [0.648, 9.147, 18.814], [8.599, 1.259, 17.229], [7.277, 1.472, 20.112], [7.89, 4.141, 24.043], [1.049, 5.738, 15.677], [6.421, 0.766, 22.631], [0.382, 10.054, 20.65], [5.235, 8.577, 18.869], [6.652, 2.58, 24.526], [9.282, 5.873, 24.055], [3.808, 0.768, 22.682], [4.009, 5.855, 24.566], [8.844, 4.374, 17.791], [2.683, 0.964, 24.328], [5.142, 2.844, 20.704], [1.926, 0.23, 18.284], [0.709, 7.851, 17.197], [8.242, 8.186, 16.378], [4.57, 5.402, 16.64], [7.128, 8.042, 12.673], [7.837, 6.822, 16.74], [4.583, 9.631, 16.292], [6.271, 6.899, 13.253], [8.632, 5.594, 16.131], [6.349, 6.486, 16.504], [3.685, 2.242, 15.854], [4.832, 10.199, 14.925], [1.991, 4.19, 12.146], [1.608, 7.027, 16.279], [4.359, 9.232, 13.882], [8.115, 6.432, 18.275], [6.306, 0.06, 14.63], [9.655, 2.58, 18.802], [0.665, 5.865, 19.737], [2.919, 6.739, 17.022], [4.057, 1.073, 14.759], [8.754, 0.39, 15.411], [0.422, 3.702, 14.902], [4.084, 6.215, 14.436], [8.021, 8.751, 13.679], [4.523, 3.458, 15.556]]}, "structure_after_r2SCAN": {"cell_angstrom": [10.5, 10.5, 30.0], "elements": "O O O Si O O O Si Si Si O O O O Si O O O O O O O O O O Si Si O O O Si Si O Si O O Si O O O Si Si Si O Si O O Si O O O O O O O O Si O Si O O Si Si O Si O Si Si O Si O O O Hf O O Hf O O Hf O O O Hf O O Hf Hf Hf O O Hf Hf O O O Hf Hf O O O O O O O Hf O Hf Hf Hf O O O O O O O Hf O O Hf O O Hf O Hf O O O Hf Hf O Hf O O O O O O O O Hf Hf O O O O Y P P O O O O P P O P O O O O P O O O Y O O O", "tags": "10011101101011011000001010011010111000100000101001110010001011000011011122122111111212222111221121222212211112121222111122112111111121211222212111111111111111111111111111", "positions_angstrom": [[5.254, 4.248, 12.833], [8.244, 7.063, 5.065], [1.873, 1.411, 6.884], [4.863, 5.794, 13.173], [1.742, 7.977, 15.093], [2.223, 6.096, 10.034], [1.326, 9.439, 7.153], [6.862, 6.66, 10.313], [9.958, 2.706, 9.538], [7.905, 9.722, 8.36], [7.471, 3.07, 12.119], [9.821, 8.393, 6.343], [8.155, 0.658, 12.84], [3.391, 3.804, 10.3], [4.308, 3.884, 6.273], [2.572, 1.417, 11.327], [5.751, 3.099, 10.146], [9.495, 9.501, 8.69], [7.973, 9.884, 5.149], [5.726, 4.216, 5.55], [7.394, 2.097, 5.417], [3.8, 10.243, 7.378], [9.914, 2.718, 13.097], [7.485, 3.846, 7.466], [7.573, 6.198, 8.988], [7.238, 3.66, 5.854], [0.405, 1.994, 6.633], [0.948, 3.001, 10.034], [7.857, 7.4, 11.464], [1.698, 5.361, 7.62], [5.773, 9.286, 10.517], [2.68, 9.256, 8.001], [6.412, 5.343, 11.031], [2.875, 10.332, 10.931], [9.205, 1.791, 10.643], [7.784, 0.582, 7.479], [1.443, 4.853, 6.089], [3.001, 4.612, 5.579], [3.859, 6.321, 11.963], [8.394, 4.509, 5.075], [8.338, 4.94, 8.324], [3.43, 1.327, 7.274], [1.965, 6.646, 8.559], [0.536, 7.417, 8.616], [7.822, 10.339, 14.206], [4.382, 4.26, 7.877], [9.174, 4.14, 9.431], [0.031, 8.687, 7.746], [7.431, 8.528, 7.322], [2.278, 9.824, 9.488], [4.492, 10.203, 10.598], [6.224, 9.13, 12.09], [0.649, 3.451, 5.996], [0.347, 5.81, 5.286], [6.986, 9.902, 9.66], [4.195, 2.248, 6.186], [9.213, 5.822, 5.601], [9.158, 5.789, 7.228], [6.214, 3.834, 11.549], [9.852, 1.128, 5.753], [1.419, 6.664, 12.509], [2.194, 2.97, 11.022], [8.248, 0.815, 5.926], [3.086, 7.684, 7.94], [8.273, 8.459, 5.906], [10.147, 2.132, 8.029], [2.311, 5.716, 11.599], [4.432, 3.298, 9.208], [3.798, 1.894, 8.746], [8.763, 2.06, 12.231], [2.391, 9.349, 12.081], [5.671, 7.725, 10.03], [8.925, 0.667, 22.641], [5.002, 9.504, 23.342], [4.571, 0.428, 19.401], [3.728, 2.361, 24.54], [5.201, 5.825, 23.029], [5.305, 8.976, 21.303], [9.283, 7.503, 22.122], [8.422, 2.716, 20.57], [9.751, 0.005, 18.192], [0.092, 4.938, 18.469], [2.057, 2.358, 15.587], [2.621, 7.387, 24.286], [9.408, 2.934, 16.328], [0.833, 4.037, 22.846], [5.095, 2.291, 22.999], [7.555, 0.625, 24.178], [0.163, 6.034, 22.829], [7.106, 2.905, 17.669], [1.944, 5.695, 20.116], [6.429, 9.82, 19.728], [2.381, 4.04, 24.149], [3.182, 9.342, 24.734], [8.684, 3.47, 22.395], [7.017, 6.482, 21.945], [10.262, 2.236, 23.106], [0.665, 1.487, 19.405], [5.8, 7.773, 23.831], [6.65, 5.612, 24.527], [3.587, 3.944, 22.504], [6.115, 4.01, 22.622], [10.107, 5.271, 20.929], [8.515, 9.146, 24.14], [0.926, 7.982, 23.376], [8.24, 6.619, 20.37], [7.952, 4.474, 19.793], [5.494, 2.166, 18.763], [3.529, 4.03, 20.348], [7.776, 7.246, 23.701], [3.94, 1.505, 17.16], [8.924, 2.294, 24.659], [4.441, 3.975, 18.479], [1.25, 2.37, 24.712], [1.351, 5.796, 24.59], [0.905, 0.378, 23.171], [7.858, 8.506, 19.962], [4.008, 7.686, 20.474], [4.587, 5.83, 20.762], [-0.117, 7.158, 19.632], [10.012, 9.475, 22.578], [3.654, 7.414, 22.628], [2.084, 2.776, 19.666], [3.639, 9.826, 18.144], [5.938, 10.182, 24.917], [2.714, 7.872, 13.444], [6.707, 0.304, 17.861], [-0.181, 2.069, 21.071], [2.499, 8.493, 19.377], [0.476, 9.005, 18.826], [8.423, 1.15, 17.265], [7.099, 1.338, 20.094], [7.687, 3.938, 24.025], [0.861, 5.661, 15.583], [6.218, 0.563, 22.613], [0.182, 9.839, 20.649], [5.041, 8.43, 18.853], [6.448, 2.377, 24.508], [9.08, 5.67, 24.037], [3.604, 0.565, 22.664], [3.806, 5.653, 24.548], [8.637, 4.28, 17.767], [2.48, 0.761, 24.31], [4.937, 2.676, 20.669], [1.762, 0.084, 18.291], [0.477, 7.726, 17.147], [7.983, 8.085, 16.352], [4.362, 5.269, 16.683], [7.083, 7.998, 12.687], [7.608, 6.717, 16.726], [4.483, 9.537, 16.266], [6.212, 6.864, 13.25], [8.405, 5.503, 16.102], [6.121, 6.365, 16.498], [3.538, 2.127, 15.814], [4.755, 10.112, 14.91], [1.977, 4.17, 12.139], [1.398, 6.93, 16.242], [4.31, 9.142, 13.85], [7.896, 6.328, 18.256], [6.227, -0.014, 14.613], [9.464, 2.469, 18.766], [0.479, 5.714, 19.706], [2.7, 6.62, 16.988], [3.967, 0.975, 14.72], [8.672, 0.32, 15.422], [0.271, 3.59, 14.923], [3.964, 6.196, 14.42], [7.981, 8.69, 13.691], [4.348, 3.364, 15.522]]}, "notes_on_the_results": {"note": "This is one small cell. Its step scatters from cell to cell by 0.6 to 1.2 V, depending on the layer, so only the mean of many is a prediction. A state's shares are as the DFT code divides it among the atoms, and another division would give other shares. In 26 of the 114 cells in the mean, cutting 3 bonds or fewer would part the two films. The other 88 have a mean shift of −0.44 ± 0.13 V."}, "run_times": ["melt and quench of 2 cells with the learned potential PET-MAD, 64 runs (170 atoms): 2,610 to 5,539 s each on 4 vCPUs (AMD EPYC, Intel Xeon).", "r²SCAN relaxation, 128 runs (170 atoms): 126 to 662 s each on 16 vCPUs (AMD EPYC, Intel Xeon).", "HSE06 single point, 3 runs (170 atoms): 481 to 887 s each on 16 vCPUs (AMD EPYC, Intel Xeon)."]}